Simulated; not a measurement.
{"formula": "YAuOTe", "space_group": "P4/nmm", "property": "electric field gradients and quadrupole couplings", "method": {"name": "r²SCAN", "program": "dft", "known_error": "These runs use's own PAW data, which differ from the ground state's."}, "notes": ["The gradients are for atoms at rest. Vzz is the tensor's principal value of largest size. A coupling is the size of eQVzz/h, for the isotope's tabulated quadrupole moment Q (Stone, IAEA, INDC(NDS)-0833, 2021).", "Spin–orbit coupling is left out, which can move the gradients at and beside Au and Te. In our tests it moved some heavy elements' by next to nothing, and Bi's in Bi₂Se₃ by over half.", "The remaining notes are on the crystal's structure and ground state.", "With spin–orbit coupling a gap in r²SCAN is usually too narrow, so it needn't be nearer the real one than the gap without."], "caution": "The crystal's structure or ground state is in some doubt; see the notes after the results.", "values": {"sites": {"Y": {"Vzz_1e21_V_per_m2": 8.85, "asymmetry": 0.0}, "Au": {"Vzz_1e21_V_per_m2": 3.9, "asymmetry": 0.0, "Vzz_axis": "along c", "isotope": "197Au", "quadrupole_coupling_size_MHz": 51.6, "highest_NQR_line_MHz": 25.8}, "O": {"Vzz_1e21_V_per_m2": 0.43, "asymmetry": 0.0, "isotope": "17O", "quadrupole_coupling_size_MHz": 0.264, "highest_NQR_line_MHz": 0.079}, "Te": {"Vzz_1e21_V_per_m2": 42.3, "asymmetry": 0.0}}}, "structure": {"origin_choice": 2, "cell": {"a": 4.007, "c": 10.123}, "sites": [["Y", "2c", 0.25, 0.25, 0.3946], ["Au", "2a", 0.75, 0.25, 0], ["O", "2b", 0.75, 0.25, 0.5], ["Te", "2c", 0.25, 0.25, 0.7872]], "relaxed_in": "r²SCAN", "starting_structure": "a calculated one from the Open Quantum Materials Database"}, "ground_state": {"method": "r²SCAN", "program": "dft", "energy_above_hull_meV_per_atom": 137, "magnetic_order": "none"}, "notes_on_the_results": {"notes": ["By Löwdin's projections in the DFT code, Au's d orbitals hold 9.79 electrons, and dxy + dx²−y² − (dxz + dyz)/2 − dz² is −0.01, with z along the axis of Vzz. These counts move charge from anions to cations, so they compare only between sites with like neighbours, and to about 0.03 electron. A positive imbalance makes Vzz more positive, but uneven p orbitals, which aren't counted, often outweigh it.", "The gradient at Au is less sure than the known error says. Those of linear gold(I) were 11 to 38% too small, and those of square-planar gold(III) up to 1.9 mm/s off, most of all where the measured one is near zero.", "The remaining notes are on the crystal's structure and ground state.", "Without spin–orbit coupling, a narrow gap in r²SCAN of a compound of Sb, Te, Hg or Tl can be too wide as well as too narrow."]}, "run_times": {"this_property": ["r²SCAN single point with electric field gradients (8 atoms, 256 k-points): 27 s on 4 vCPUs (Intel Xeon).", "r²SCAN single point (8 atoms, 256 k-points): 20 s on 4 vCPUs (Intel Xeon).", "Together these used 3.1 vCPU-minutes."]}}